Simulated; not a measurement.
{"formula": "DyPaPo4", "space_group": "Imm2", "property": "electric field gradients and quadrupole couplings", "method": {"name": "r²SCAN+rVV10", "program": "our DFT code", "known_error": "In our tests on 74 crystals, none a known magnet or with a U, 83 quadrupole couplings lay typically 10% from the measured ones, but small ones can be far off, and in four salts with nearly degenerate d orbitals Fe's Mössbauer splittings were mostly 1.6 to 3 times too large."}, "notes": ["The gradients are for atoms at rest. Vzz is the tensor's principal value of largest size. A site's number counts its element's sites in the structure's order.", "Spin–orbit coupling is left out, which can move the gradients at and beside Pa and Po. In our tests it moved some heavy elements' by next to nothing, and Bi's in Bi₂Se₃ by over half.", "We haven't compared a gradient at Po1, Po2 and Po3 with measurement, so the known error doesn't cover it.", "The gradients are those of the magnetic state, whose order, uneven filling of the orbitals or slight distortion can give a site a gradient or an asymmetry that the structure's symmetry forbids. Where it makes a site's atoms differ, the largest is given.", "In our tests on five metals of lanthanides with 4f in the core, each relaxed in both codes, our DFT code's and VASP's gradients at atoms other than the lanthanide and Pt differed by up to a quarter, and small ones and their asymmetries by more.", "The remaining notes are on the crystal's structure and ground state.", "Nearly all the compounds of Po from which the hull is built are copies of like elements' compounds, so a missing competing phase is likelier than usual.", "Few compounds of Pa have been made, so a missing competing phase is likelier than usual.", "Dy is calculated as trivalent, with its 4f electrons held in the core, so their moment and levels are left out. Its PAW file is pslibrary's, regenerated with an added f projector that was set by agreement with VASP.", "A partly filled 5f shell has several states in r²SCAN, and a calculation can end in one that is up to 0.1 eV per atom above the lowest, with another gap and another ranking of the magnetic orders. In our tests, r²SCAN's volumes for metals with moments on uranium, plutonium or americium ran from 6% too small to 15% too large.", "The ground state's moments on protactinium are the spins alone, without the orbital moments that spin–orbit coupling brings. The real moments on protactinium, and their order, may be quite different, and in many such metals they vanish.", "DFT can miss strong correlation in the 5f bands of protactinium, so the real states at the Fermi level may be quite different.", "The ground state's values with spin–orbit coupling are our DFT code's without it, plus the changes that VASP finds in r²SCAN, since our DFT code can't add it with our PAW files that hold 4f electrons in the core.", "r²SCAN+rVV10 can give a metal moments that are too large, or that the real one lacks, and can choose the wrong order."], "caution": "The crystal's structure or ground state is in some doubt; see the notes after the results.", "values": {"sites": {"Dy": {"Vzz_1e21_V_per_m2": null}, "Pa": {"Vzz_1e21_V_per_m2": null}, "Po1": {"Vzz_1e21_V_per_m2": -20.7, "asymmetry": 0.79, "Vzz_axis": "along a"}, "Po2": {"Vzz_1e21_V_per_m2": 14.5, "asymmetry": 0.03, "Vzz_axis": "along b"}, "Po3": {"Vzz_1e21_V_per_m2": 66.5, "asymmetry": 0.25, "Vzz_axis": "along b (towards a neighbouring Po)"}}}, "structure": {"cell": {"a": 4.23, "b": 6.42, "c": 14.481}, "sites": [["Dy", "2a", 0, 0, 0], ["Pa", "2a", 0, 0, 0.2733], ["Po", "2b", 0, 0.5, 0.3407], ["Po", "2b", 0, 0.5, 0.9354], ["Po", "4d", 0, 0.2515, 0.6378]], "relaxed_in": "r²SCAN+rVV10", "starting_structure": "a guess, made by putting other elements into another crystal's structure, with its cell estimated from like compounds, by learned potentials and a fit to DFT's volumes"}, "ground_state": {"method": "r²SCAN+rVV10", "program": "our DFT code", "energy_above_hull_meV_per_atom": 0, "magnetic_order_without_4f_moments": "antiferromagnetic", "kind_of_order_is_decided_in_this_method": false}, "notes_on_the_results": {"notes": ["In 10²¹ V/m², Vzz comes out as +8.44 (asymmetry 0.44) at Dy. That isn't given as a value, since the 4f electrons are frozen as a round shell, which leaves out their own gradient.", "In 10²¹ V/m², Vzz comes out as +31.4 (asymmetry 0.19) at Pa. That isn't given as a value, since the f shell may be partly filled, and this calculation can't be relied on for which of its orbitals are filled.", "At Po3, a coarser mesh of k-points changes the gradient by 9%.", "By Löwdin's projections, Po1's p orbital along the axis of Vzz holds 1.52 electrons, and the two across it 1.44 each on average; Po2's p orbital along the axis of Vzz holds 1.45 electrons, and the two across it 1.44 each on average; Po3's p orbital along the axis of Vzz holds 1.24 electrons, and the two across it 1.46 each on average. These counts move charge from anions to cations, so they compare only between sites with like neighbours, and to about 0.03 electron. In our tests such counts followed large changes of a gradient, but not always those of about 10%.", "The remaining notes are on the crystal's structure and ground state.", "The magnetic order is undecided, since the lowest states are too close to rank with confidence.", "Spin–orbit coupling takes the ground state's density of states at the Fermi level from 0.21 to 0.29 per eV per atom."]}, "run_times": {"this_property": ["Our DFT code, r²SCAN+rVV10 single point with electric field gradients, 2 runs (12 atoms, spin-polarised): 40 s (240 k-points) and 58 s (462 k-points) on 16 vCPUs (AMD EPYC).", "Our DFT code, r²SCAN+rVV10 single point (12 atoms, 240 k-points, spin-polarised): 54 s on 16 vCPUs (AMD EPYC).", "Together these used 41 vCPU-minutes."]}}